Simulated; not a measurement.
{"formula": "BeO", "crystal": "BeO", "space_group": "P6_3mc", "property": "how much a point defect lowers the lattice thermal conductivity", "of": {"defect": "H on O's site", "site": "2b (0.3333, 0.6667, 0.3779)", "charge": 1, "unpaired_electrons": 0, "guest's_distance_from_that_site_in_r²SCAN_Å": 0.03, "masses_amu": {"H": 1.0, "O": 16.0}, "1e20_per_cm3_as_percent_of_the_atoms": 0.069}, "series": ["Defects on O's site in BeO, at a charge of +1, as scatterers of heat", "H on O's site in BeO, at each charge, as a scatterer of heat", "H on O's site in different crystals, at a charge of +1, as a scatterer of heat"], "method": {"programs": "VASP 6.6.1 for the forces, phono3py 4.13 for three-phonon scattering and the Boltzmann equation, FourPhonon 1.3 for four-phonon scattering, and our own scripts for the sum over the three lowest branches, isotope scattering (by Tamura's formula), relaxations, force constants and T-matrix", "steps": ["The defect's spin and starting structure were taken from a separate search of ours in VASP, among several structures. By that search's energies in r²SCAN, set against HSE06's band edges, this is its stable charge for Fermi levels from 0 to 7.22 eV above the valence-band top, in a gap of 9.56 eV.", "It was relaxed in r²SCAN in supercells of 72 and 192 sites, and from r²SCAN's structure in HSE06 and in PBEsol in 72, each at that method's own lattice constants, in a uniform background charge. Since one k-point can distort a defect in the small supercell, r²SCAN relaxed it there with 3 symmetric ones, and the force that one alone then leaves was taken out of the other two methods' relaxations. Its distances and stretching constants are given for the large supercell in r²SCAN, and for the small one in the other two.", "In each of those, force constants were calculated for the guest and its first neighbours, and for any far-moved or spin-bearing atoms and their neighbours, by moves of ±0.02 Å, with symmetry used for equivalent atoms. In r²SCAN's small supercell that was done for the nearest 18 atoms, out to about the second neighbours, and every method takes the outer ones' part from there. HSE06 and PBEsol take the change from the small supercell to the large one from r²SCAN. Further out, to about 7 Å, the change in the force constants comes from the defect's strain and the pure crystal's third-order constants.", "Each phonon's rate of scattering is the T-matrix's, which holds to all orders for one defect in an endless crystal (after Mingo and others, 2010). It's averaged over the defect's orientations, multiplied by the concentration, and added to the phonon's other rates. A rate that is given for a frequency is a weighted mean over the phonons within about 12% of it, each scaled to it as the fourth power (or within about 20% and as the square, for the pure crystal's). So near a sharp resonance it can be far from the rate at that very frequency. Mass and bonds interfere, so their separate parts don't add up to the whole. A resonance here is a frequency at which one scattering channel's phase shift rises through an odd multiple of π/2, where that channel scatters as strongly as it can. It may be sharp or very broad, and is counted only if the shift goes on by at least 0.1π before it falls back. The shifts are found with the crystal's spectrum smoothed over about 0.2% of its highest frequency, so a resonance that needs a sharper feature of that spectrum, such as a flat band's edge, isn't counted. In 200 tests on coarser grids of frequencies and wavevectors, 96% gave the same result within 3%. In the others the lowest resonance moved by up to 60%, or was found on only one grid.", "The pure crystal was relaxed in each method, at 0 K and with no thermal expansion. HSE06's was relaxed in r²SCAN with the hybrid's change in the forces and stress added, as found in a supercell of 72 atoms.", "Its harmonic force constants come from moving each atom by ±0.02 Å, in r²SCAN in a supercell of 192 atoms. HSE06's and PBEsol's are those, plus the method's own difference from r²SCAN in 72 atoms. Each supercell has one k-point, away from Γ, and a cutoff of 420 eV. The dipoles' long-range part has VASP's Born charges in PBEsol, and the electronic permittivity in r²SCAN from our DFT code. It's multiplied by 0.97 in HSE06 and 0.87 in PBEsol, as fitted to their distant force constants.", "Its third- and fourth-order constants were fitted to the forces in small, randomly shaken supercells, in r²SCAN and in PBEsol. HSE06 has no fit of its own. It takes r²SCAN's, with the third order multiplied by 1.06, the ratio of the two methods' cubic forces in one shaken supercell.", "The conductivity is the lattice's alone, with three-phonon, four-phonon and natural isotope scattering, and is a mean over directions unless one is named. Relaxation times were summed over a mesh of 10,625 wavevectors, except in the three lowest branches, which our own script summed over 6,000 distinct ones that crowd towards Γ. There the three- and four-phonon rates are interpolated, with the three-phonon ones near Γ calculated on meshes two and four times as fine. For longer waves than were calculated, both are taken to fall as the square of the frequency. What the full solution of the Boltzmann equation adds to the relaxation times' result was taken from a mesh of 2,025 wavevectors, and the tunnelling between branches was added."], "known_error": "This method missed our pass mark against measurements at 300 K. For 11 impurities that give few free carriers, r²SCAN's added thermal resistivity is typically off by a factor of 1.6, either way, where the mark was 1.5. The worst three are off by 2.5 to 3, and the conductivity itself typically by 22%. Of 21 pairs of their samples that differ clearly, 15 are in the right order. A twelfth impurity gave no result. No oxide is in that check. It's much worse for dopants that give free carriers. For five in Si, 3C-SiC and GaN, the measured added resistivity is typically four times r²SCAN's, and can be far more, probably because the carriers' own scattering is left out. So these values aren't those of a crystal with that many free carriers. The change in the force constants is cut off beyond the nearest atoms, in every method alike. Against r²SCAN's own forces for a frozen sound wave, on ten dopants, that put the bonds' part of the scattering off by about 10% in the middle of the acoustic band, and by a typical factor of 1.5 (2.7 at worst) at the lowest frequencies tested, either way. Against published calculations of 12 defects, r²SCAN's added resistivity is within 40% for nine. For three shallow dopants it's about two to four times smaller than theirs, which we haven't explained."}, "results": {"r²SCAN": {"mean_conductivity_at_300_K_without_free_carriers_W_per_m_K": {"pure": 348, "1e17 per cm³": 348, "1e18 per cm³": 344, "1e19 per cm³": 313, "1e20 per cm³": 185, "1e21 per cm³": 64.6}, "defects_per_cm3_that_lower_it_by": {"a tenth": 9.9e+18, "half": 1.2e+20}, "with_1e20_defects_per_cm3": {"fall_at_300_K_percent": 47, "added_thermal_resistivity_at_300_K_m_K_per_kW": 2.5, "conductivity_at_300_K_with_part_of_the_scattering_W_per_m_K": {"the change of mass alone": 277, "the change of the bonds alone": 192}, "other_conductivities_W_per_m_K": {"across c, at 300 K": {"pure": 346, "with_defects": 183}, "along c, at 300 K": {"pure": 353, "with_defects": 188}, "at 200 K": {"pure": 692, "with_defects": 277}, "at 400 K": {"pure": 228, "with_defects": 144}, "at 600 K": {"pure": 131, "with_defects": 98.9}, "with boundaries that limit free paths to 20 nm, at 300 K": {"pure": 55.0, "with_defects": 43.8}, "with boundaries that limit free paths to 100 nm, at 300 K": {"pure": 155, "with_defects": 94.0}, "with boundaries that limit free paths to 1000 nm, at 300 K": {"pure": 291, "with_defects": 150}}, "below_which_half_of_the_heat_is_carried_by_relaxation_times_at_300_K": {"frequency_THz": {"pure": 11}, "free_path_nm": {"pure": 87}}, "mean_scattering_rates_of_phonons_at_300_K_per_ns": {"3 THz": {"by_the_defects": 0.73, "by_their_mass_alone": 0.12, "by_their_bonds_alone": 0.69, "in_the_pure_crystal": 11}, "4 THz": {"by_the_defects": 2.8, "by_their_mass_alone": 0.36, "by_their_bonds_alone": 3.8, "in_the_pure_crystal": 22}, "6 THz": {"by_the_defects": 88, "by_their_mass_alone": 1.6, "by_their_bonds_alone": 42, "in_the_pure_crystal": 56}, "8 THz": {"by_the_defects": 87, "by_their_mass_alone": 4.3, "by_their_bonds_alone": 50, "in_the_pure_crystal": 85}, "12 THz": {"by_the_defects": 91, "by_their_mass_alone": 25, "by_their_bonds_alone": 81, "in_the_pure_crystal": 73}, "16 THz": {"by_the_defects": 110, "by_their_mass_alone": 46, "by_their_bonds_alone": 78, "in_the_pure_crystal": 89}}}, "lowest_resonance": {"frequency_THz": 6.3}, "the_guest's_neighbours": [{"to": "3 Be", "distance_Å": 1.78, "stretching_constant_eV_per_Å2": -1.0}, {"to": "1 Be", "distance_Å": 1.92, "stretching_constant_eV_per_Å2": -1.5}], "O's_neighbours_in_the_pure_crystal": [{"to": "3 Be", "distance_Å": 1.64, "stretching_constant_eV_per_Å2": 5.0}, {"to": "1 Be", "distance_Å": 1.65, "stretching_constant_eV_per_Å2": 4.6}], "principal_stiffnesses_against_moving_that_atom_alone_eV_per_Å2": {"H": [4.0, 4.4, 4.4], "O in the pure crystal": [20.6, 20.6, 20.6]}}, "HSE06": {"mean_conductivity_at_300_K_without_free_carriers_W_per_m_K": {"pure": 377, "1e17 per cm³": 377, "1e18 per cm³": 373, "1e19 per cm³": 339, "1e20 per cm³": 199, "1e21 per cm³": 70.0}, "defects_per_cm3_that_lower_it_by": {"a tenth": 9.7e+18, "half": 1.1e+20}, "with_1e20_defects_per_cm3": {"fall_at_300_K_percent": 47, "added_thermal_resistivity_at_300_K_m_K_per_kW": 2.4, "conductivity_at_300_K_with_part_of_the_scattering_W_per_m_K": {"the change of mass alone": 298, "the change of the bonds alone": 205}, "other_conductivities_W_per_m_K": {"across c, at 300 K": {"pure": 374, "with_defects": 197}, "along c, at 300 K": {"pure": 385, "with_defects": 202}, "at 200 K": {"pure": 749, "with_defects": 300}, "at 400 K": {"pure": 249, "with_defects": 155}, "at 600 K": {"pure": 146, "with_defects": 108}, "with boundaries that limit free paths to 20 nm, at 300 K": {"pure": 56.8, "with_defects": 45.3}, "with boundaries that limit free paths to 100 nm, at 300 K": {"pure": 162, "with_defects": 98.8}, "with boundaries that limit free paths to 1000 nm, at 300 K": {"pure": 312, "with_defects": 160}}, "below_which_half_of_the_heat_is_carried_by_relaxation_times_at_300_K": {"frequency_THz": {"pure": 11}, "free_path_nm": {"pure": 92}}, "mean_scattering_rates_of_phonons_at_300_K_per_ns": {"3 THz": {"by_the_defects": 0.7, "by_their_mass_alone": 0.12, "by_their_bonds_alone": 0.66, "in_the_pure_crystal": 12}, "4 THz": {"by_the_defects": 2.7, "by_their_mass_alone": 0.35, "by_their_bonds_alone": 3.7, "in_the_pure_crystal": 22}, "6 THz": {"by_the_defects": 93, "by_their_mass_alone": 1.5, "by_their_bonds_alone": 26, "in_the_pure_crystal": 51}, "8 THz": {"by_the_defects": 74, "by_their_mass_alone": 4.2, "by_their_bonds_alone": 64, "in_the_pure_crystal": 75}, "12 THz": {"by_the_defects": 90, "by_their_mass_alone": 25, "by_their_bonds_alone": 82, "in_the_pure_crystal": 73}, "16 THz": {"by_the_defects": 100, "by_their_mass_alone": 48, "by_their_bonds_alone": 78, "in_the_pure_crystal": 85}}}, "lowest_resonance": {"frequency_THz": 6.2}, "the_guest's_neighbours": [{"to": "3 Be", "distance_Å": 1.76, "stretching_constant_eV_per_Å2": -0.9}, {"to": "1 Be", "distance_Å": 1.92, "stretching_constant_eV_per_Å2": -1.5}], "O's_neighbours_in_the_pure_crystal": [{"to": "3 Be", "distance_Å": 1.64, "stretching_constant_eV_per_Å2": 5.5}, {"to": "1 Be", "distance_Å": 1.65, "stretching_constant_eV_per_Å2": 5.1}], "principal_stiffnesses_against_moving_that_atom_alone_eV_per_Å2": {"H": [3.9, 4.5, 4.5], "O in the pure crystal": [21.4, 21.4, 21.4]}}, "PBEsol": {"mean_conductivity_at_300_K_without_free_carriers_W_per_m_K": {"pure": 366, "1e17 per cm³": 366, "1e18 per cm³": 362, "1e19 per cm³": 331, "1e20 per cm³": 200, "1e21 per cm³": 72.6}, "defects_per_cm3_that_lower_it_by": {"a tenth": 1e+19, "half": 1.3e+20}, "with_1e20_defects_per_cm3": {"fall_at_300_K_percent": 45, "added_thermal_resistivity_at_300_K_m_K_per_kW": 2.3, "conductivity_at_300_K_with_part_of_the_scattering_W_per_m_K": {"the change of mass alone": 291, "the change of the bonds alone": 202}, "other_conductivities_W_per_m_K": {"across c, at 300 K": {"pure": 362, "with_defects": 198}, "along c, at 300 K": {"pure": 376, "with_defects": 203}, "at 200 K": {"pure": 738, "with_defects": 308}, "at 400 K": {"pure": 241, "with_defects": 154}, "at 600 K": {"pure": 140, "with_defects": 106}, "with boundaries that limit free paths to 20 nm, at 300 K": {"pure": 55.7, "with_defects": 44.6}, "with boundaries that limit free paths to 100 nm, at 300 K": {"pure": 158, "with_defects": 97.2}, "with boundaries that limit free paths to 1000 nm, at 300 K": {"pure": 301, "with_defects": 158}}, "below_which_half_of_the_heat_is_carried_by_relaxation_times_at_300_K": {"frequency_THz": {"pure": 10}, "free_path_nm": {"pure": 91}}, "mean_scattering_rates_of_phonons_at_300_K_per_ns": {"3 THz": {"by_the_defects": 0.74, "by_their_mass_alone": 0.13, "by_their_bonds_alone": 0.66, "in_the_pure_crystal": 12}, "4 THz": {"by_the_defects": 2.7, "by_their_mass_alone": 0.39, "by_their_bonds_alone": 2.9, "in_the_pure_crystal": 22}, "6 THz": {"by_the_defects": 51, "by_their_mass_alone": 1.7, "by_their_bonds_alone": 40, "in_the_pure_crystal": 49}, "8 THz": {"by_the_defects": 79, "by_their_mass_alone": 4.7, "by_their_bonds_alone": 80, "in_the_pure_crystal": 70}, "12 THz": {"by_the_defects": 90, "by_their_mass_alone": 30, "by_their_bonds_alone": 79, "in_the_pure_crystal": 74}, "16 THz": {"by_the_defects": 100, "by_their_mass_alone": 51, "by_their_bonds_alone": 77, "in_the_pure_crystal": 94}}}, "lowest_resonance": {"frequency_THz": 6.6}, "the_guest's_neighbours": [{"to": "3 Be", "distance_Å": 1.77, "stretching_constant_eV_per_Å2": -0.7}, {"to": "1 Be", "distance_Å": 1.89, "stretching_constant_eV_per_Å2": -1.2}], "O's_neighbours_in_the_pure_crystal": [{"to": "3 Be", "distance_Å": 1.65, "stretching_constant_eV_per_Å2": 5.6}, {"to": "1 Be", "distance_Å": 1.65, "stretching_constant_eV_per_Å2": 5.1}], "principal_stiffnesses_against_moving_that_atom_alone_eV_per_Å2": {"H": [3.6, 4.1, 4.1], "O in the pure crystal": [20.1, 20.1, 20.2]}}}, "agreement": "At 300 K, 1e20 of these defects per cm³ lower the mean conductivity by 47% in r²SCAN, 47% in HSE06 and 45% in PBEsol. So the methods agree closely on the added resistivity, whose largest value is 1.12 times the smallest. Beside that of the O that it replaces, the guest's mean stiffness is 79% lower in r²SCAN, 80% lower in HSE06 and 80% lower in PBEsol. In every method the change of the bonds alone scatters more than that of mass. The lowest resonance is at 6.3 THz in r²SCAN, 6.2 THz in HSE06 and 6.6 THz in PBEsol.", "structure": {"host": {"cell_in_Å": {"r²SCAN": {"a": 2.693, "c": 4.374}, "HSE06": {"a": 2.684, "c": 4.36}, "PBEsol": {"a": 2.694, "c": 4.376}}, "sites_in_r²SCAN": [["Be", "2b", 0.3333, 0.6667, 0.0001], ["O", "2b", 0.3333, 0.6667, 0.3779]], "starting_structure": "a measured one from the Crystallography Open Database"}, "the_guest's_place_in_r²SCAN_as_fractions_of_the_cell": [0.333, 0.666, 0.386], "nearby_atoms_in_r²SCAN_in_Å_from_the_guest_with_x_along_a_and_y_in_the_plane_of_a_and_b": [["H", 0.0, 0.0, 0.0], ["Be", 1.47, -0.85, 0.55], ["Be", 0.0, 1.69, 0.55], ["Be", -1.46, -0.85, 0.55], ["Be", 0.0, 0.0, -1.92], ["O", 1.35, -0.78, 2.14], ["O", 0.0, 1.55, 2.14], ["O", -1.34, -0.78, 2.14], ["O", -1.34, 2.32, -0.03], ["O", 1.34, -2.32, -0.03], ["O", 2.68, 0.0, -0.03], ["O", 1.34, 2.32, -0.03], ["O", -2.68, 0.0, -0.03], ["O", -1.34, -2.32, -0.03], ["Be", 0.0, 0.0, 2.69], ["O", 1.34, -0.77, -2.22], ["O", 0.0, 1.55, -2.22], ["O", -1.34, -0.77, -2.22]]}, "notes": {"on all the methods": ["These values are for this defect alone, spread at random, with no clusters or precipitates. The higher concentrations may be far more than the crystal can dissolve.", "A charged defect comes with free carriers or with other defects that balance its charge, and their own scattering is left out, as is any heat that carriers conduct. For a shallow dopant, the free carriers can scatter more than the dopant does.", "The charge's pull on the ions is included only within the supercell. In 16 tests in r²SCAN, carrying it on to 11 Å by Coulomb's law typically raised the added resistivity by about 10% (from −4 to +21%), so it's probably a little low here, unless other charges screen that pull. The rates at the lowest frequencies typically rose by half, and at most nearly threefold, while some others fell. In 56 more tests it moved the lowest resonance by over 10% in about a tenth, and at most by a factor of two.", "Spin–orbit coupling is left out.", "In r²SCAN, the added resistivity at 1e20 per cm³ changes by 0.98% without the finest mesh of wavevectors, by relaxation times, and by 1.4% if the second neighbours' own force constants come from the strain alone.", "The pure crystal's own force constants and scattering rates were calculated once beforehand, in 112 core-hours, which the runs below leave out.", "VASP prints its BRMIX warning once in a charged cell's first, rough run, since that starts from neutral atoms' density. That one is harmless."]}, "run_times": ["r²SCAN relaxation in VASP (72 atoms): 304 s on 32 vCPUs (AMD EPYC).", "r²SCAN relaxation in VASP, 2 runs (72 to 192 atoms): 57 to 411 s each on 16 vCPUs (AMD EPYC).", "r²SCAN force constants in VASP, 3 runs (72 to 192 atoms): 1,063 to 1,699 s each on 16 vCPUs (AMD EPYC).", "the change in the force constants, and the supercell's stability, 4 runs: 1 to 2 s each on 4 vCPUs (AMD EPYC).", "the T-matrix, and the Boltzmann equation in phono3py, 3 runs: 184 to 206 s each on 16 vCPUs (Intel Xeon).", "the scattering's phase shifts, for any resonances, 3 runs: 83 to 90 s each on 16 vCPUs (AMD EPYC).", "HSE06 relaxation in VASP (72 atoms): 154 s on 16 vCPUs (Intel Xeon).", "HSE06 force constants in VASP (72 atoms): 1,245 s on 16 vCPUs (AMD EPYC).", "PBEsol relaxation in VASP (72 atoms): 69 s on 16 vCPUs (Intel Xeon).", "PBEsol force constants in VASP (72 atoms): 229 s on 16 vCPUs (AMD EPYC)."]}